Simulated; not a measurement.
{"formula": "TlMoOI4", "space_group": "C2", "property": "relaxed structure and formation energy", "method": {"name": "r²SCAN+U+rVV10 (U = 2.7 eV on Mo)", "program": "our DFT code", "known_error": "On oxides and halides with a U in our tests, it missed measured formation enthalpies by 0.03 eV per atom and volumes by 2% on average. Its competing phases and elements may have used any of our builds. Put on one zero, their energies agreed within 0.13 meV per atom in nine of ten, but about one magnetic run in fifty ended in another state."}, "notes": ["A learned potential took the relaxation's first steps, and DFT finished it. No distortion of lower symmetry was looked for, except any that an order of spins or orbitals brings, so the crystal may be unstable against one.", "The values with spin–orbit coupling rest on a further run, with no atom moved and the spins started along c. All the others leave it out. In our tests on six compounds, our DFT code and VASP differed by 0.01 eV per atom on average in the coupling's effect on the formation energy.", "The hull is built from a list of measured and predicted phases of these elements, in the same method. Most of those were relaxed by a learned potential and then loosely by DFT, which in a few left the potential's cell as it was.", "The energies of the metals with a U, and of O₂, F₂ and Cl₂, each have a shift that is fitted to measured formation enthalpies.", "A label such as I1 counts that element's sites, in the structure's order.", "Our list of phases has no other structure of this formula, so none was compared.", "Its gap is called direct or indirect in the zone of the magnetic cell, which is twice as large as the crystal's primitive cell and folds its bands.", "r²SCAN+U+rVV10 can choose the wrong magnetic order, or give one to a crystal that really has none.", "A U can give moments to a compound with one d electron that really has none, as it does the metal SrVO₃, and VO₂, whose ions really pair."], "caution": "Some of these results are doubtful; see the notes after them.", "structure": {"cell": {"a": 14.354, "b": 3.998, "c": 8.214, "beta": 107.22}, "sites": [["Tl", "2a", 0, 0, 0], ["Mo", "2b", 0, 0.4124, 0.5], ["O", "2b", 0, 0.9816, 0.5], ["I", "4c", 0.1384, 0.5031, 0.3347], ["I", "4c", 0.1451, 0.4977, 0.8052]], "relaxed_in": "r²SCAN+U+rVV10 (U = 2.7 eV on Mo)", "before_relaxation": {"source": "a calculated one from the Open Quantum Materials Database", "space_group": "C2", "cell": {"a": 14.329, "b": 4.133, "c": 8.263, "beta": 107.7}, "sites": [["Tl", "2a", 0, 0, 0], ["Mo", "2b", 0, 0.4124, 0.5], ["O", "2b", 0, 0.9946, 0.5], ["I", "4c", 0.1378, 0.5124, 0.3368], ["I", "4c", 0.1446, 0.5105, 0.8037]]}}, "values": {"formation_energy_eV_per_atom": -0.695, "energy_above_hull_meV_per_atom": 105, "band_gap_eV": 0.72, "gap_is_direct": false, "least_direct_gap_eV": 0.77, "density_g_per_cm3": 6.08, "volume_Å3_per_atom": 32.16, "magnetic_order": "antiferromagnetic", "kind_of_order_is_decided_in_this_method": true, "net_moment_μB_per_formula_unit": 0.0, "formation_energy_with_spin_orbit_eV_per_atom": -0.667, "band_gap_with_spin_orbit_eV": 0.56, "dimensions_of_bonding": 2, "is_polar": true, "nearest_neighbours_Å": {"Mo–O": 1.72, "Mo–I": 2.74, "Tl–I": 3.5}, "neighbours": {"Tl": "8 I at 3.50 to 3.59 Å [TlI₈ cube]", "Mo": "2 O at 1.72 and 2.28 Å (180° apart) and 4 I (2 at 2.74 and 2 at 2.77 Å) [MoO₂I₄ octahedron, uneven bonds, angles 82 to 98°]", "O": "2 Mo at 1.72 and 2.28 Å (180° apart)", "I1": "1 Mo at 2.74 Å and 2 Tl at 3.50 and 3.51 Å", "I2": "1 Mo at 2.77 Å and 2 Tl at 3.58 and 3.59 Å"}, "shortest_distances_of_other_pairs_Å": {"Tl–Tl": 4.0, "Mo–Mo": 4.0}, "lowest_mixture_of_other_formulas": [{"formula": "TlI3", "space_group": "Pnma", "share_of_atoms": 0.429, "formation_energy_eV_per_atom": -0.383, "structure_is_from": "the Materials Project"}, {"formula": "MoI3", "space_group": "C2/m", "share_of_atoms": 0.286, "formation_energy_eV_per_atom": -0.493, "structure_is_by_analogy": true}, {"formula": "MoO2", "space_group": "P4_2/mnm", "share_of_atoms": 0.214, "formation_energy_eV_per_atom": -2.067, "structure_is_from": "the Materials Project"}, {"formula": "TlI", "space_group": "Cmcm", "share_of_atoms": 0.071, "formation_energy_eV_per_atom": -0.724, "structure_is_from": "the Materials Project"}], "energy_above_that_mixture_meV_per_atom": 105}, "notes_on_the_results": {"notes": ["Through its 8 I, Tl shares faces with 2 Tl, and edges with 4 Mo. Through its 2 O and 4 I, Mo shares edges with 4 Tl, and corners with 2 Mo (Mo–O–Mo 180°).", "The strongest bonds, judged by their lengths, form layers, and the shortest contact between those is I–I at 4.06 Å.", "The formation energy is relative to hcp Tl, Mo's fitted energy, O₂'s fitted energy and solid I₂.", "Occupations of the d shells' natural orbitals, out of 1 for each spin, with U = 2.7 eV on Mo: Mo, majority 0.99, 0.54, 0.45, 0.43, 0.42 and minority 0.51, 0.38, 0.31, 0.30, 0.18.", "The electrons with a U may settle in several states, and this is the lowest that a search found in this cell.", "Spin–orbit coupling changes the gap by at most a third, and on average narrows the direct gaps by under a third of the least one, so the bands are taken not to be inverted by it.", "The gap in r²SCAN+U+rVV10 may be too narrow, but a U on Mo or W can also open a gap in a crystal that is really a metal."]}, "run_times": {"relaxation_and_ground_state": ["The learned potential PET-MAD, first guess at the structure, which DFT may not use (7 atoms): 10 s on 4 vCPUs (AMD EPYC).", "Our DFT code, r²SCAN+U+rVV10 single point, 10 runs: from 16 s (7 atoms, 60 k-points, light settings) to 36 s (7 atoms, 80 k-points, spin-polarised, light settings) on 4 vCPUs (Intel Xeon), summing to 4.9 min.", "Our DFT code, r²SCAN+U+rVV10 single point, 8 runs (spin-polarised): from 9 s (14 atoms, 30 k-points, light settings) to 43 s (28 atoms, 20 k-points, light settings) on 16 vCPUs, summing to 2.4 min.", "Our DFT code, r²SCAN+U+rVV10 search for the lowest filling of the orbitals, 2 runs (12 k-points, spin-polarised, light settings): 29 s (7 atoms) and 77 s (14 atoms) on 4 vCPUs (Intel Xeon).", "Our DFT code, r²SCAN+U+rVV10 relaxation, 5 runs (spin-polarised): from 14 s (7 atoms, 96 k-points, 5 steps) to 35 s (14 atoms, 96 k-points, 3 steps) on 16 vCPUs, summing to 2.2 min.", "Our DFT code, r²SCAN+U+rVV10 single point with band energies, 4 runs (14 atoms, spin-polarised): from 25 s (40 k-points, bands at 12 k-points) to 91 s (96 k-points, bands at 112 k-points) on 16 vCPUs (Intel Xeon), summing to 3.9 min.", "Our DFT code, r²SCAN+U+rVV10+SOC single point with band energies, 2 runs (14 atoms, 40 k-points): 84 s (bands at 12 k-points) and 98 s (with a search for the band edges over many further k-points) on 16 vCPUs (Intel Xeon).", "Together these used 3.5 vCPU-hours."]}}